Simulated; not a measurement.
{"formula": "KLiNp2Br8", "space_group": "P-1", "property": "Bader charges", "method": {"name": "r²SCAN+U (U = 1 eV on Np), with Bader's analysis of the density", "program": "our DFT code", "known_error": "In our tests on over 100 crystals, our DFT code's and VASP's mean charges of an element differed by 0.01 e in the median, and by about 0.3 e at most, in perchlorates, where our DFT code's match a calculation with all the electrons."}, "notes": ["Sites are numbered by element in the order of the structure's list, and are given only where an element's atoms differ by 0.05 e or more.", "A Bader charge is not an oxidation state: in a salt it's usually smaller, and in an alloy it also counts how the atoms share the space.", "Our own script averages the atoms' charges, and gives any maximum of the density on a bond between two like atoms of a non-metal or metalloid to those atoms.", "The values leave out spin–orbit coupling.", "The remaining notes are on the crystal's structure and ground state.", "The ground state's moments on neptunium are the spins alone, without the orbital moments that spin–orbit coupling brings. The real moments on neptunium, and their order, may be quite different, or they may vanish.", "An order of f orbitals can distort a crystal far more here than it really does.", "With spin–orbit coupling a gap in r²SCAN+U is usually too narrow, so it needn't be nearer the real one than the gap without.", "r²SCAN+U can choose the wrong magnetic order, or give one to a crystal that really has none."], "caution": "The crystal's structure or ground state is in some doubt; see the notes after the results.", "values": {"mean_charges_e": {"K": 0.85, "Li": 0.92, "Np": 2.01, "Br": -0.72}, "charges_of_unlike_sites_e": {"Br1": -0.75, "Br2": -0.75, "Br3": -0.69, "Br4": -0.71}, "mean_basin_volumes_Å3": {"K": 21.8, "Li": 4.4, "Np": 22.6, "Br": 43.3}}, "structure": {"cell": {"a": 6.775, "b": 7.088, "c": 8.939, "alpha": 90.49, "beta": 90.76, "gamma": 94.46}, "sites": [["K", "1a", 0, 0, 0], ["Li", "1b", 0, 0, 0.5], ["Np", "2i", 0.4994, 0.4992, 0.2583], ["Br", "2i", 0.2358, 0.1659, 0.287], ["Br", "2i", 0.2394, 0.1639, 0.721], ["Br", "2i", 0.2682, 0.6562, 0.4989], ["Br", "2i", 0.2789, 0.6401, 0.9987]], "relaxed_in": "r²SCAN+U (U = 1 eV on Np)", "starting_structure": "a calculated one from the Alexandria database"}, "ground_state": {"method": "r²SCAN+U", "program": "our DFT code", "energy_above_hull_meV_per_atom": 68, "magnetic_order": "ferromagnetic", "kind_of_order_is_decided_in_this_method": false}, "notes_on_the_results": {"notes": ["The basins leave out 2% of the cell, where the density is under 0.001 electrons per bohr³.", "The remaining notes are on the crystal's structure and ground state.", "The magnetic order is undecided, since the lowest states are too close to rank with confidence."]}, "run_times": {"this_property": ["Our DFT code, r²SCAN+U single point with Bader charges (12 atoms, 128 k-points, spin-polarised): 1.8 min on 16 vCPUs (Intel Xeon)."]}}